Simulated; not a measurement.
{"formula": "Ca2CoSi", "space_group": "R3m", "property": "relaxed structure and formation energy", "method": {"name": "r²SCAN+rVV10", "program": "dft", "known_error": "On layered crystals in our tests, it missed measured formation enthalpies by 0.08 eV per atom and volumes by 1.9% on average. Its competing phases and elements may have used any of our builds. Put on one zero, their energies agreed within 0.13 meV per atom in nine of ten, but about one magnetic run in fifty ended in another state."}, "notes": ["A learned potential took the relaxation's first steps, and DFT finished it. No distortion of lower symmetry was looked for, except any that an order of spins or orbitals brings, so the crystal may be unstable against one.", "The hull is built from a list of measured and predicted phases of these elements, in the same method. Most of those were relaxed by a learned potential and then loosely by DFT, which in a few left the potential's cell as it was.", "In our tests the cohesive energies of 22 transition metals missed by 0.4 eV per atom on average, and a compound carries its elements' errors in proportion.", "The states at the Fermi level are averaged over about 0.1 eV.", "A label such as Ca1 counts that element's sites, in the structure's order.", "Our list of phases has no other structure of this formula, so none was compared.", "r²SCAN puts the magnetic metals Cr, Fe and Co too low in energy beside many of their compounds, so one that has been made can seem unstable, most of all where that element is among its competing phases. In our tests, the formation energies of CoSb, Co₂P, Zr₂Co, HfCo₂, FeGe, FeSi and Cr₃Si lay about 0.1 to 0.2 eV per atom above measured ones, but those of Pt's alloys with Cr or Fe (CrPt₃, FePt, FePt₃ and Fe₃Pt) lay about as far below."], "caution": "Some of these results are doubtful; see the notes after them.", "values": {"formation_energy_eV_per_atom": -0.257, "energy_above_hull_meV_per_atom": 159, "cohesive_energy_eV_per_atom": 3.82, "band_gap_eV": 0.0, "states_at_fermi_level_per_eV_per_atom": 0.8, "unenhanced_sommerfeld_coefficient_mJ_per_K2_per_mol_of_atoms": 1.88, "density_g_per_cm3": 2.71, "volume_Å3_per_atom": 25.61, "magnetic_order": "antiferromagnetic", "kind_of_order_is_decided_in_this_method": true, "net_moment_μB_per_formula_unit": 0.0, "dimensions_of_bonding": 2, "is_polar": true, "nearest_neighbours_Å": {"Co–Si": 2.28, "Ca–Co": 3.02, "Ca–Si": 3.02}, "neighbours": {"Ca1": "3 Si at 3.02 Å and 3 Co at 3.02 Å", "Ca2": "3 Co at 3.02 Å and 3 Si at 3.02 Å", "Co": "3 Si at 2.28 Å and 6 Ca at 3.02 Å", "Si": "3 Co at 2.28 Å and 6 Ca at 3.02 Å"}, "shortest_distances_of_other_pairs_Å": {"Ca–Ca": 3.95, "Co–Co": 3.95, "Si–Si": 3.95}, "lowest_mixture_of_other_formulas": [{"formula": "Ca2Si", "space_group": "Pnma", "share_of_atoms": 0.75, "formation_energy_eV_per_atom": -0.555, "structure_is_from": "the Materials Project"}, {"formula": "Co", "share_of_atoms": 0.25}], "energy_above_that_mixture_meV_per_atom": 159}, "structure": {"cell": {"a": 3.949, "c": 22.751}, "sites": [["Ca", "3a", 0, 0, 0], ["Ca", "3a", 0, 0, 0.1737], ["Co", "3a", 0, 0, 0.4203], ["Si", "3a", 0, 0, 0.7536]], "relaxed_in": "r²SCAN+rVV10", "before_relaxation": {"source": "a calculated one from the Alexandria database", "space_group": "R3m", "cell": {"a": 3.958, "c": 22.885}, "sites": [["Ca", "3a", 0, 0, 0], ["Ca", "3a", 0, 0, 0.1739], ["Co", "3a", 0, 0, 0.4201], ["Si", "3a", 0, 0, 0.7537]]}}, "notes_on_the_results": {"notes": ["The strongest bonds, judged by their lengths, form layers, and the shortest contact between those is Ca–Ca at 4.29 Å.", "The formation energy is relative to fcc Ca, ferromagnetic fcc Co (lower in r²SCAN+rVV10 than its usual form) and diamond Si.", "Only some starts reach its moments, and DFT often gives such a metal moments that the real one lacks, so this one's may not be real.", "In its magnetic order, a distortion strains the crystal by up to 0.3%, which is averaged out in the structure that is given."]}, "run_times": {"relaxation_and_ground_state": ["The learned potential PET-OMat, first guess at the structure, which DFT may not use (4 atoms): 14 s on 4 vCPUs (AMD EPYC).", "r²SCAN+rVV10 single point, 8 runs: from 9 s (4 atoms, 400 k-points, light settings) to 26 s (4 atoms, 400 k-points, spin-polarised, light settings) on 4 vCPUs (AMD EPYC), summing to 2.3 min.", "r²SCAN+rVV10 single point, 3 runs (spin-polarised, light settings): from 13 s (8 atoms, 200 k-points) to 25 s (16 atoms, 100 k-points) on 16 vCPUs (AMD EPYC), summing to 53 s.", "r²SCAN+rVV10 relaxation, 2 runs (4 atoms, 6 steps): 19 s (400 k-points) and 38 s (432 k-points) on 4 vCPUs.", "r²SCAN+rVV10 relaxation, 4 runs: from 15 s (4 atoms, 2,700 k-points, 6 steps) to 2.0 min (8 atoms, 1,350 k-points, spin-polarised, 4 steps) on 16 vCPUs (AMD EPYC), summing to 3.5 min.", "r²SCAN+rVV10 single point with band energies (8 atoms, 1,350 k-points, bands at 321 k-points, spin-polarised): 1.7 min on 16 vCPUs (AMD EPYC).", "Together these used 1.8 vCPU-hours."]}}